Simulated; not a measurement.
{"formula": "Ca2Ni4GaSi3", "space_group": "P-4m2", "property": "optical response and colour of a metal", "method": {"name": "r²SCAN", "program": "dft", "known_error": "In our tests on 21 metals, its reflectance near 633 nm missed the measured one by 4 percentage points in the median, but by 19 to 28 in copper, TiN and AuAl₂, and in an earlier test by 38 in VN."}, "notes": ["The spectrum is that of independent particles, without local fields or spin–orbit coupling. The free electrons' damping isn't calculated, but taken as 0.1 eV. The transitions between bands are smeared by 0.1 eV, and their lifetimes, which would smooth peaks and dips, are left out.", "A reflectance is a flat surface's at normal incidence, and the colour is that of its mirror reflection in daylight. They and ε are means over polarisations. The film is free-standing and has that mean ε, and the sunlight is AM1.5G. The sphere is far smaller than the wavelength, and a value for a range is a mean over photon energy.", "The lowest plasmon is taken as the first energy at which ε₁ rises through zero with an ε₂ under 2, or under 5 if that zero is sharp. The strongest peak of energy loss can lie far higher. Over 8 eV ε₁ often grazes zero, so the plasmon can be many eV wide, and another zero could have counted. Its energy hasn't been tested against measurement."], "structure": {"cell": {"a": 4.002, "c": 9.536}, "sites": [["Ca", "2g", 0, 0.5, 0.2473], ["Ni", "1a", 0, 0, 0], ["Ni", "1b", 0.5, 0.5, 0], ["Ni", "2g", 0, 0.5, 0.6348], ["Ga", "1c", 0.5, 0.5, 0.5], ["Si", "1d", 0, 0, 0.5], ["Si", "2g", 0, 0.5, 0.8785]], "relaxed_in": "r²SCAN", "starting_structure": "a calculated one from the Alexandria database"}, "values": {"unscreened_plasma_energy_of_free_electrons_eV": 4.82, "least_unscreened_plasma_energy_over_polarisations_eV": 3.98, "polarisation_of_plasmon_and_onset": "across c", "lowest_plasmon_eV": 16.09, "interband_onset_eV": null, "reflectance_percent": {"450 nm": 49, "550 nm": 59, "633 nm": 57, "650 nm": 59}, "permittivity_at_633_nm": {"ε1": -5.2, "ε2": 11}, "interband_ε2": {"0.5 eV": 88, "0.75 eV": 49, "1 eV": 28, "1.25 eV": 20, "1.5 eV": 15, "2 eV": 11, "3 eV": 7.0, "5 eV": 7.1}, "plasmonic_quality_−ε1/ε2_at_633_nm": 0.46, "colour_CIELAB": {"L*": 80, "a*": -4, "b*": 7, "C*": 8}, "sunlight_absorbed_by_an_opaque_piece_percent": 34, "daylight_through_a_10_nm_film_percent": 35, "width_of_hyperbolic_range_eV": 0.0, "absorption_of_a_small_sphere_in_water_um2_per_um3": {"400 to 700 nm": 28, "700 to 1350 nm": 5.4}, "mean_interband_ε2_from_800_to_2500_nm": 35}, "ground_state": {"method": "r²SCAN", "program": "dft", "energy_above_hull_meV_per_atom": 30, "magnetic_order": "none"}, "notes_on_the_results": {"notes": ["The free electrons' plasma energy is 4.82 eV (5.2 across c and 4.0 along c). The plasmon is given for light polarised across c, where the crystal conducts best. That polarisation's ε₁ first rises through zero at 3.94 eV, but with an ε₂ of 5.7 that is too damped to count as a plasmon. The lowest zero that is sharp, or has little loss, is the plasmon at 16.09 eV.", "Up to 8 eV, the mean ε₂ of the transitions between bands has a local peak of 7.2 at 4.4 eV. For light polarised across c, the ε₂ of the transitions between bands is already over 1 at 0.3 eV, the lowest energy that is looked at, so no onset is given. A clear window, in which it stays under 1 just above the plasmon, is looked for only where the plasmon lies under 5 eV.", "At 633 nm, by axis, ε is −3.1 + 12i across c and −9.6 + 9.3i along c. Depending on the polarisation, it reflects 51% across c and 68% along c, a contrast of 16 points by the unrounded values.", "Between 0.5 and 5 eV, a small sphere of it in water absorbs with its most prominent peak at 3.68 eV, where its cross-section for each volume is 52 μm² per μm³ and ε is −1.3 + 6.0i for the polarisation that absorbs most. The sphere's plasmon needs ε₁ near −3.5 and a small ε₂.", "From 6.11 eV to 7.02 eV, ε₁ is negative for one polarisation and positive for another, and that is the widest of several such stretches. But to count as hyperbolic it has to be larger in size than ε₂ in both, and no such range is 0.05 eV wide. Within that stretch it comes nearest at 6.52 eV, where ε is −0.42 + 5.5i across c and 0.79 + 5.3i along c."]}, "run_times": {"this_property": ["r²SCAN single point with independent-particle optics (10 atoms, 384 k-points, 192-point k-mesh for the optics, 140 bands, k·p interpolation between the k-points): 98 s on 4 vCPUs (AMD EPYC)."]}}